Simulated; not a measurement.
{"formula": "SiSe2", "space_group": "Ibam", "property": "the gap and the moments in a hybrid functional", "method": {"name": "a hybrid functional, starting from the crystal as relaxed in r²SCAN+rVV10", "program": "dft", "settings": {"hybrid": "PBE0"}, "run_in": "PBE0", "as_run": ["The DFT code calculated the crystal as relaxed in r²SCAN+rVV10, with no atom moved, in PBE0, which has 25% exact exchange at every range, with the rest of exchange and correlation from PBE."], "in_general": "Bands and any moments are made self-consistent in the hybrid from the ground state's magnetic order, with atoms held and without spin–orbit coupling. The less a crystal screens, the more exact exchange it needs. In our tests against 125 nonmagnetic solids' measured gaps, HSE06 was mostly nearer where PBE0 gave under 5 eV, which averaged 0.5 too wide. PBE0 was nearer above. Beyond 6.5 eV both fell short. The DFT code gives the levels and the moments, and our own scripts find the band edges among them."}, "notes": ["The DFT code calculated the crystal as relaxed in r²SCAN+rVV10, with no atom moved, in PBE0, which has 25% exact exchange at every range, with the rest of exchange and correlation from PBE."], "structure": {"cell": {"a": 5.999, "b": 9.57, "c": 5.849}, "sites": [["Si", "4a", 0, 0, 0.25], ["Se", "8j", 0.2146, 0.1244, 0]], "relaxed_in": "r²SCAN+rVV10", "starting_structure": "a measured one from the Crystallography Open Database"}, "values": {"band_gap_by_PBE0_in_eV": 3.34}, "notes_on_the_results": {"notes": ["Band gap (PBE0): 3.34 eV, indirect, from a point near k = (0.6, 0, 0) to the zone-boundary point k = (0, 1, 0). The least direct gap is 3.57 eV, at the zone-boundary point k = (0, 1, 0). r²SCAN+rVV10's own gap is 2.01 eV, and its least direct gap is 2.22 eV. Here k is in the reciprocal axes of the conventional cell."]}, "run_times": {"this_calculation": ["PBE0 single point with band energies (6 atoms, 4×4×4 k-mesh, bands at 2 k-points): 20 s on 16 vCPUs (Intel Xeon)."]}}